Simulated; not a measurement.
{"formula": "ZnMn3Cr8S16", "space_group": "R3m", "property": "lattice thermal conductivity", "of": {"temperature_K": 600}, "method": {"name": "the phonons' Boltzmann equation with three-phonon, four-phonon and isotope scattering but none by spins, and wave-like tunnelling between branches, on forces from r²SCAN", "program": "The DFT code, phono3py 4.13 and FourPhonon 1.3, with our own scripts for the force constants", "known_error": "In our test of r²SCAN near 300 K on 44 crystals that are bonded in three dimensions, it lay typically 13% above single crystals' measured values and 50% above polycrystals', and one in ten was off by a factor of 2. None of those was a metal or a magnet, or held hydrogen."}, "notes": ["The crystal is taken as perfectly ordered, and any mixing of its elements on one kind of site, as in a solid solution, would usually lower the conductivity, and greatly if their masses differ widely.", "The conductivity is a mean over directions, for the perfect lattice as it is at 0 K, whether or not that survives to this temperature.", "The force constants were fitted to the forces in 50 randomly displaced supercells, with Born charges found by perturbation theory with PBEsol+U, on the crystal as relaxed in that, with a U of 2.8 eV on Cr and 3.9 eV on Mn.", "The forces are those of the ferrimagnetic state that was calculated, at 0 K. Heat that the spins carry is left out, and so is their scattering of phonons. That scattering would lower the lattice's part, above all where the spins are disordered. In our test at 300 K, MnF₂, MnO and MnTe, and NiO and Fe₂O₃ with a U, came out at 0.7 to 1.4 times their measured conductivities, but Cr₂O₃ at 3.4 times.", "The strongest bonds set the cubic forces' share, which says little of a loosely held atom.", "The carriers' medians are weighted by the heat that each mode carries, and that of the free path needn't be the product of the other two. These medians follow whichever modes still carry the heat, so more scattering can raise them.", "Branches are counted from the lowest at each wavevector.", "The phonons' mesh has 225 wavevectors, and a listed mode's share of the heat is that of all its equivalent wavevectors together. The modes nearest Γ also stand for the longer waves that the mesh misses, so their shares, and those of the lowest frequencies, depend on the mesh.", "Tunnelling between branches is in the conductivity, and is left out of the shares of the heat and of the medians.", "But for a few atoms, the crystal's cell is nearly 2 copies of a smaller one.", "The smaller cell's bands and phonon branches are folded into this one's zone, so a gap may be direct, or a state or mode lie at Γ, only by that folding.", "An element's sites are numbered in the order in which the structure lists them.", "The heat capacity and the diffusivity too are the vibrations' alone.", "Wavevectors q are in the reciprocal axes of the conventional cell.", "The remaining notes are on the crystal's structure and ground state.", "r²SCAN can choose the wrong magnetic order, or give one to a crystal that really has none."], "caution": "The crystal's structure or ground state is in some doubt; see the notes after the results.", "values": {"conductivity_W_per_m_K": 7.2, "conductivity_by_axis_W_per_m_K": {"a": 7.0, "b": 7.0, "c": 7.6}, "isotopically_pure_conductivity_W_per_m_K": 7.3, "conductivity_in_100_nm_grains_W_per_m_K": 4.3, "frequency_below_which_heat_is_carried_in_100_nm_grains_cm-1": {"50%": 72, "90%": 171}, "percent_of_heat_by_the_lowest_three_branches_in_100_nm_grains": 57, "lattice_thermal_diffusivity_mm2_per_s": 3.3, "isochoric_heat_capacity_MJ_per_m3_K": 2.2, "heat_carriers": {"median_free_path_nm": 66, "median_speed_km_per_s": 3.1, "median_lifetime_ps": 16, "percent_of_heat_capacity_that_carries_half_the_heat": 0.67}, "frequency_below_which_heat_is_carried_cm-1": {"50%": 66, "90%": 142}, "percent_of_heat_by_frequency_cm-1": {"0 to 40": 26, "40 to 60": 15, "60 to 80": 32, "80 to 100": 11, "100 to 120": 3, "120 to 140": 2, "140 to 160": 2, "160 to 180": 3, "180 to 200": 2, "over 200": 4}, "percent_of_heat_by_branch": {"1": 20, "2": 27, "3": 21, "4": 8, "5": 7, "6": 1, "7 to 84": 14}, "modes_that_carry_the_most_heat": [{"branch": 3, "at": "q = (1/5, 0, 0)", "equivalent_wavevectors": 6, "frequency_cm-1": 66, "speed_km_per_s": 5.9, "lifetime_ps": 17, "percent_of_heat": 4.3}, {"branch": 3, "at": "q = (0, 1/5, 1/3)", "equivalent_wavevectors": 6, "frequency_cm-1": 71, "speed_km_per_s": 6.0, "lifetime_ps": 18, "percent_of_heat": 4.2}, {"branch": 3, "at": "q = (0, 0, 1/3)", "equivalent_wavevectors": 2, "frequency_cm-1": 20, "speed_km_per_s": 6.3, "lifetime_ps": 190, "percent_of_heat": 3.7}, {"branch": 2, "at": "q = (1/5, 0, 1/3)", "equivalent_wavevectors": 6, "frequency_cm-1": 38, "speed_km_per_s": 3.2, "lifetime_ps": 50, "percent_of_heat": 3.5}, {"branch": 2, "at": "q = (1/5, 0, 0)", "equivalent_wavevectors": 6, "frequency_cm-1": 35, "speed_km_per_s": 3.1, "lifetime_ps": 45, "percent_of_heat": 3.2}, {"branch": 3, "at": "q = (1/5, 0, 1/3)", "equivalent_wavevectors": 6, "frequency_cm-1": 66, "speed_km_per_s": 5.7, "lifetime_ps": 14, "percent_of_heat": 3.0}, {"branch": 1, "at": "q = (1/5, 0, 1/3)", "equivalent_wavevectors": 6, "frequency_cm-1": 37, "speed_km_per_s": 3.4, "lifetime_ps": 34, "percent_of_heat": 2.6}, {"branch": 1, "at": "q = (1/5, 0, 2/3)", "equivalent_wavevectors": 6, "frequency_cm-1": 43, "speed_km_per_s": 3.2, "lifetime_ps": 45, "percent_of_heat": 2.5}], "heat_capacity_weighted_anharmonic_linewidth_percent_of_frequency": 1.4, "cubic_forces_at_classical_thermal_displacements_percent_of_harmonic": 24, "four_phonon_percent_of_heat_carrying_phonons_scattering": 8, "tunnelling_percent_of_conductivity": 6}, "structure": {"cell": {"a": 7.123, "c": 34.903}, "sites": [["Zn", "3a", 0, 0, 0], ["Mn", "3a", 0, 0, 0.125], ["Mn", "3a", 0, 0, 0.4997], ["Mn", "3a", 0, 0, 0.6249], ["Cr", "3a", 0, 0, 0.3123], ["Cr", "3a", 0, 0, 0.8121], ["Cr", "9b", 0.167, 0.833, 0.8963], ["Cr", "9b", 0.1675, 0.8325, 0.3953], ["S", "3a", 0, 0, 0.1932], ["S", "3a", 0, 0, 0.4315], ["S", "3a", 0, 0, 0.6927], ["S", "3a", 0, 0, 0.9328], ["S", "9b", 0.1518, 0.8482, 0.2692], ["S", "9b", 0.1519, 0.8481, 0.7687], ["S", "9b", 0.1798, 0.8202, 0.0222], ["S", "9b", 0.1816, 0.8184, 0.5228]], "relaxed_in": "r²SCAN", "starting_structure": "a guess, made by putting other elements into another crystal's structure, and relaxing or resizing it with learned potentials"}, "ground_state": {"method": "r²SCAN", "program": "dft", "energy_above_hull_meV_per_atom": 1, "magnetic_order": "ferrimagnetic", "kind_of_order_is_decided_in_this_method": false}, "notes_on_the_results": {"notes": ["The conductivity would be 9% higher without four-phonon scattering, and unchanged in the relaxation-time approximation.", "Our own correction for the longest sound waves, which phono3py's mesh samples poorly, gives 5% of the conductivity.", "The grains' walls are taken to scatter every phonon. The conductivity in grains includes 0.43 W/(m K) of tunnelling, which was calculated again with the walls' scattering added to the modes' widths.", "Tunnelling isn't calculated again for the mean values without four-phonon scattering and with one isotope of each element, but is held at 0.46 W/(m K).", "By the fitted force constants, the lowest optical mode at Γ is 71 cm⁻¹, moving the atoms mostly perpendicular to c, with 45% of its kinetic energy on S, 39% on Cr (19% on Cr3 and 19% on Cr4) and 12% on Mn; and the lowest mode of the waves that double the cell, at q = (0, 0, 3/2), is 41 cm⁻¹, moving the atoms mostly perpendicular to c, with 44% of its kinetic energy on S (11% on S5 and 11% on S7), 35% on Cr (15% on Cr3 and 13% on Cr4) and 11% on Mn. A mode can be low because its atoms are heavy, so these shares needn't show which atom is held most loosely.", "A separate calculation of its harmonic spectrum, by frozen waves, found no imaginary mode at its own wavevectors.", "The remaining notes are on the crystal's structure and ground state.", "The magnetic order is undecided, since the lowest states are too close to rank with confidence.", "The gap depends on the order: in r²SCAN and on the same k-points, another state, with opposed spins and no net moment, has a gap that is 0.24 eV wider.", "Without a U, the gap in r²SCAN of a compound with moments on an open d shell can be several times too narrow."]}, "run_times": {"this_property": ["Drawing of randomly displaced supercells: 2 s on 4 vCPUs (Intel Xeon).", "r²SCAN single point, 54 runs (spin-polarised): from 23 s (84 atoms, 6 k-points) to 3.1 min (140 atoms, 2×2×2 k-mesh) on 16 vCPUs, summing to 67 min.", "PBEsol+U single point (28 atoms, 25 k-points, spin-polarised): 33 s on 4 vCPUs (Intel Xeon).", "PBEsol+U single point (28 atoms, 108 k-points, spin-polarised): 40 s on 16 vCPUs (Intel Xeon).", "PBEsol+U relaxation (28 atoms, 25 k-points, spin-polarised, 5 steps): 27 s on 16 vCPUs (Intel Xeon).", "PBEsol+U single point with band energies, 2 runs (28 atoms, 108 k-points, spin-polarised): 17 s (bands at 8 k-points) and 23 s (bands at 27 k-points) on 16 vCPUs (AMD EPYC).", "PBEsol+U DFPT permittivity and Born charges with their ground state (28 atoms, 49 k-points, further k-points of its own for the field's response, spin-polarised): 1.7 min on 16 vCPUs (AMD EPYC).", "phono3py and FourPhonon, phonon Boltzmann transport with three-phonon scattering and randomly sampled four-phonon processes, after a fit of force constants to given forces (28 atoms, 225 three-phonon q-points): 6.8 min on 16 vCPUs (Intel Xeon).", "Together these used 21 vCPU-hours."]}}